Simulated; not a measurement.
{"formula": "Cs2NaYBr6", "space_group": "Fm-3m", "property": "Bader charges", "method": {"name": "r²SCAN+rVV10, with Bader's analysis of the density", "program": "our DFT code", "known_error": "In our tests on over 100 crystals, our DFT code's and VASP's mean charges of an element differed by 0.01 e in the median, and by about 0.3 e at most, in perchlorates, where our DFT code's match a calculation with all the electrons."}, "notes": ["A Bader charge is not an oxidation state: in a salt it's usually smaller, and in an alloy it also counts how the atoms share the space.", "Our own script averages the atoms' charges, and gives any maximum of the density on a bond between two like atoms of a non-metal or metalloid to those atoms.", "The remaining notes are on the crystal's structure and ground state.", "The gap of a halide in r²SCAN+rVV10 is typically 25 to 35% too narrow, by our tests."], "values": {"mean_charges_e": {"Cs": 0.87, "Na": 0.87, "Y": 2.09, "Br": -0.78}, "mean_basin_volumes_Å3": {"Cs": 40.8, "Na": 8.8, "Y": 14.3, "Br": 41.2}}, "structure": {"cell": {"a": 11.211}, "sites": [["Cs", "8c", 0.25, 0.25, 0.25], ["Na", "4a", 0, 0, 0], ["Y", "4b", 0.5, 0.5, 0.5], ["Br", "24e", 0.2532, 0, 0]], "relaxed_in": "r²SCAN+rVV10", "starting_structure": "a measured one from the Crystallography Open Database"}, "ground_state": {"method": "r²SCAN+rVV10", "program": "our DFT code", "energy_above_hull_meV_per_atom": 0, "magnetic_order": "none"}, "run_times": {"this_property": ["Our DFT code, r²SCAN+rVV10 single point with Bader charges (10 atoms, 5×5×5 k-mesh): 12 s on 4 vCPUs (AMD EPYC)."]}}